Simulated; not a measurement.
{"formula": "Ni2Rh5Pt", "space_group": "I4/mmm", "property": "relaxed structure and formation energy", "method": {"name": "r²SCAN", "program": "dft", "known_error": "On magnetic metals in our tests, it missed measured formation enthalpies by 0.08 eV per atom and volumes by 2% on average. Its competing phases and elements may have used any of our builds. Put on one zero, their energies agreed within 0.13 meV per atom in nine of ten, but about one magnetic run in fifty ended in another state."}, "notes": ["A learned potential took the relaxation's first steps, and DFT finished it. No distortion of lower symmetry was looked for, except any that an order of spins or orbitals brings, so the crystal may be unstable against one.", "The values with spin–orbit coupling rest on a further run, with no atom moved and the spins started along c. All the others leave it out.", "The hull is built from a list of measured and predicted phases of these elements, in the same method. Most of those were relaxed by a learned potential and then loosely by DFT, which in a few left the potential's cell as it was.", "In our tests the cohesive energies of 22 transition metals missed by 0.4 eV per atom on average, and a compound carries its elements' errors in proportion.", "The states at the Fermi level are averaged over about 0.1 eV.", "A label such as Rh1 counts that element's sites, in the structure's order.", "The formation energy is relative to ferromagnetic fcc Ni, fcc Rh and fcc Pt.", "Our list of phases has no other structure of this formula, so none was compared.", "r²SCAN can give a metal moments that are too large, or that the real one lacks, and can choose the wrong order."], "values": {"formation_energy_eV_per_atom": -0.005, "energy_above_hull_meV_per_atom": 34, "cohesive_energy_eV_per_atom": 5.28, "band_gap_eV": 0.0, "states_at_fermi_level_per_eV_per_atom": 0.97, "unenhanced_sommerfeld_coefficient_mJ_per_K2_per_mol_of_atoms": 2.28, "density_g_per_cm3": 12.87, "volume_Å3_per_atom": 13.34, "magnetic_order": "ferromagnetic", "kind_of_order_is_decided_in_this_method": true, "net_moment_μB_per_formula_unit": 5.04, "formation_energy_with_spin_orbit_eV_per_atom": -0.006, "band_gap_with_spin_orbit_eV": 0.0, "states_at_fermi_level_with_spin_orbit_per_eV_per_atom": 1.0, "dimensions_of_bonding": 3, "is_polar": false, "nearest_neighbours_Å": {"Ni–Pt": 2.66, "Ni–Rh": 2.66, "Rh–Rh": 2.66}, "neighbours": {"Ni": "10 Rh at 2.66 Å and 2 Pt at 2.66 Å [cuboctahedron]", "Rh1": "4 Ni at 2.66 Å and 8 Rh at 2.66 Å [cuboctahedron]", "Rh2": "6 Rh at 2.66 Å, 4 Ni at 2.66 Å and 2 Pt at 2.66 Å [cuboctahedron]", "Pt": "4 Ni at 2.66 Å and 8 Rh at 2.66 Å [cuboctahedron]"}, "shortest_distances_of_other_pairs_Å": {"Ni–Ni": 3.76}, "lowest_mixture_of_other_formulas": [{"formula": "Rh", "share_of_atoms": 0.625}, {"formula": "Ni3Pt", "space_group": "Pm-3m", "share_of_atoms": 0.25, "formation_energy_eV_per_atom": -0.09, "structure_is_from": "the Materials Project"}, {"formula": "NiPt", "space_group": "P4/mmm", "share_of_atoms": 0.125, "formation_energy_eV_per_atom": -0.132, "structure_is_from": "the Materials Project"}], "energy_above_that_mixture_meV_per_atom": 34}, "structure": {"cell": {"a": 5.312, "c": 7.563}, "sites": [["Ni", "4c", 0, 0.5, 0], ["Rh", "2a", 0, 0, 0], ["Rh", "8f", 0.25, 0.25, 0.25], ["Pt", "2b", 0, 0, 0.5]], "relaxed_in": "r²SCAN", "before_relaxation": {"source": "a calculated one from the Alexandria database", "space_group": "I4/mmm", "cell": {"a": 5.375, "c": 7.627}, "sites": [["Ni", "4c", 0, 0.5, 0], ["Rh", "2a", 0, 0, 0], ["Rh", "8f", 0.25, 0.25, 0.25], ["Pt", "2b", 0, 0, 0.5]]}}, "run_times": {"relaxation_and_ground_state": ["The learned potential PET-OMat, first guess at the structure, which DFT may not use (8 atoms): 13 s on 4 vCPUs (AMD EPYC).", "r²SCAN single point, 15 runs: from 11 s (8 atoms, 7×7×7 k-mesh, light settings) to 48 s (16 atoms, 150 k-points, spin-polarised, light settings) on 4 vCPUs (Intel Xeon), summing to 6.8 min.", "r²SCAN single point, 4 runs (spin-polarised): from 16 s (8 atoms, 800 k-points) to 31 s (16 atoms, 216 k-points, light settings) on 16 vCPUs (Intel Xeon), summing to 85 s.", "r²SCAN relaxation, 2 runs (8 atoms, spin-polarised, 4 steps): 9 s (7×7×7 k-mesh) and 25 s (800 k-points) on 16 vCPUs (Intel Xeon).", "r²SCAN single point with band energies (8 atoms, 800 k-points, bands at 200 k-points, spin-polarised): 19 s on 16 vCPUs (Intel Xeon).", "r²SCAN single point with density of states (8 atoms, 6×6×6 k-mesh, 12×12×12 k-mesh for the density of states, spin-polarised): 11 s on 16 vCPUs (Intel Xeon).", "r²SCAN+SOC single point with density of states (8 atoms, 6×6×6 k-mesh, 12×12×12 k-mesh for the density of states): 44 s on 16 vCPUs (Intel Xeon).", "Together these used 79 vCPU-minutes."]}}